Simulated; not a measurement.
{"property": "core-level binding energies and their shifts (XPS)", "surface": "hydroxylated α-Al₂O₃(0001), with 15.3 bridging OH per nm²", "species": "What this step leaves on the surface.", "step": "Co-reactant's ligand exchange, on hydroxylated α-Al₂O₃(0001), with 15.3 bridging OH per nm²: first AlEt₃ monomer binds at O–H and loses Et as C₂H₆; and in this step H₂O replaces the grafted group's Et with OH, releasing C₂H₆", "equation": "O–AlEt₂* + H₂O → O–AlEt(OH)* + C₂H₆", "notation": "A star marks what is bound to the surface. The atoms before a grafted atom count the surface's hydrogens that its ligands have taken, and it may be bonded to more. Et is ethyl.", "molecules": ["AlEt₃, triethylaluminium", "H₂O, water", "C₂H₆, ethane"], "structure_from": "r²SCAN+rVV10 in our DFT code relaxed it, after a search with a learned potential. In that functional the step's energy is -1.81 eV, where a negative one is downhill. That doesn't show that the step occurs, and the product may have lower forms.", "series": ["Core levels after a step on several surfaces: first AlEt₃ monomer binds at X–H and loses Et as C₂H₆; and in this step H₂O replaces the grafted group's Et with OH, releasing C₂H₆, changing the surface", "Core levels after a step on hydroxylated α-Al₂O₃(0001), with 15.3 bridging OH per nm²: first MEt₃ binds at O–H and loses Et as C₂H₆; and in this step H₂O replaces the grafted group's Et with OH, releasing C₂H₆, changing the central atom M", "Core levels after a step on hydroxylated α-Al₂O₃(0001), with 15.3 bridging OH per nm²: first AlL₃ binds at O–H and loses L as HL; and in this step H₂O replaces the grafted group's L with OH, releasing HL, changing the ligand L", "Core levels after a step on hydroxylated α-Al₂O₃(0001), with 15.3 bridging OH per nm²: H₂O replaces one Et of grafted AlEt₃ monomer, changing the number of ligands lost to the surface before"], "slab": "The slab was cut from the bulk crystal, with 4 Al–O₃–Al layers, of which the lowest is held. Each outer Al was replaced by three H. Its back is bare and relaxed. Here its cell has 50 Al, 85 O, 26 H and 2 C in all, on 1.37 nm², which makes 0.73 of the added species per nm².", "definition": "A binding energy is the energy that takes one electron out of that atom's core shell, with the other electrons relaxed and the nuclei held, as in the main line of an X-ray photoelectron spectrum (XPS). It counts from the clean face's vacuum level, with the substrate's own lines held where they are on the clean face, as spectra are aligned in practice. A measured spectrum counts from the sample's Fermi level, and so lies several eV lower, so it's the distances between the lines here, the substrate's included, that compare with one. A shift is this line less the other, so that a positive one is a higher binding energy. Its initial-state part is the change in the depth of the shell's Kohn–Sham level without a hole, and its final-state part is the rest, which is negative where the hole is better screened. Satellites, multiplets and vibrations are left out.", "method": "Plane-wave PAW DFT in VASP 6.6.1, in r²SCAN, HSE06 and PBEsol, all on that one structure, with a cutoff of 450 eV, real-space projectors, Gaussian smearing of 0.05 eV, the Γ point, and the Coulomb kernel cut off across the vacuum. The PAW files are Al_GW, O, H and C. Each energy is the difference of two self-consistent total energies, with and without the hole (ΔSCF). The hole is spherical and has no spin, and the rest of the core is frozen. The runs have no spin. The electron leaves the slab. Our own classical correction turns the thin slab, with a hole in every cell, into a thick solid with one hole. It treats the hole as a charge in a layered dielectric (after Komsa and Pasquarello, Phys. Rev. Lett. 110, 095505, 2013), whose permittivity is the slab's own answer to a field in r²SCAN. With a hole the bands' fillings are held, with few or no empty bands, so VASP's warnings of too few bands and of their order are expected. The energy is minimised until a step gains under 3 meV, or for at most 16 steps (twice, if those still gain over 30), in PBEsol from the ground state's orbitals, and then in each other functional from the last one's. That aims at the state which grows out of the ground state, though where the hole pulls an empty level down, electrons can drift into it. Charges are Bader's, from critic2, and count the hole's own. They're only a rough guide to a shift, since a hole makes its atom's basin swell, and the border between two atoms of one element moves easily. So a species' gain of Bader electrons overstates what the hole draws from the slab, most of all where its atom is bonded to the surface. A bond here is a distance within about 0.4 Å of the sum of two covalent radii. For H that is 0.3 Å, so a line's fragment may be named without an H that bridges to the surface.", "scale": "The calculation gives only differences, so each functional is made to match one measured line of each element, which no shift depends on: Al 2p3/2 at 72.7 eV from the Fermi level in aluminium (as given by Preobrajenski et al., 2021), with HSE06 made to match r²SCAN on AlCl3 gas instead; O 1s at 539.9 eV in H2O gas (as given by Ozaki et al., 2016); C 1s at 290.84 eV in CH4 gas (as given by Wang and Chong, 2025). ", "known_errors": "Our lab check was on OH, water and small molecules on oxides, half of them on TiO₂. r²SCAN missed 14 measured shifts between two lines of one element in one sample by 0.30 eV on average, or 11% of their mean size (HSE06 by 0.31 eV and PBEsol by 0.29 eV), and by 1.1 at most, and had the right sign in 14 of the 14 of 0.2 eV or more. It missed 4 distances between lines of unlike elements by 0.34 eV on average, or 0.16% (HSE06 by 0.26 eV and PBEsol by 0.53 eV), and by 0.5 at most. That met our own marks. It had no case like this one, with such a species on this sort of substrate, so these values' errors may be larger. The scale of Al is set in a metallic crystal, and carries over to other materials less well. On such scales r²SCAN's binding energies of gases were off from measurements by -0.1 to +0.1 eV for Sn, -1.2 to -0.3 eV for Ti, -1.1 to -0.3 eV for Cr, +0.3 to +0.4 eV for Fe and +0.2 to +0.9 eV for Co (at most 0.3%), and no other element was tested. A distance between such a line and another element's has that error too, and shifts between like compounds should be surer. On the molecules by which we chose the PAW files, r²SCAN's shifts differed on average from those of all-electron PySCF, whose whole core relaxes, by 0.15 eV for Al (6%; 6 molecules; 0.09 eV in the final-state part alone), 0.03 eV for O (2%; 8 molecules; 0.05 eV in the final-state part alone) and 0.05 eV for C (1%; 10 molecules; 0.03 eV in the final-state part alone). In tests on a few insulators and semiconductors, a line moved by 0.03 eV on average and 0.16 at most with the holes twice as far apart, at the same coverage (21 holes, in PBEsol); by 0.03 eV on average and 0.10 at most with a thicker slab (9 holes, in PBEsol); by 0.01 eV on average and 0.08 at most with a finer k-mesh (15 holes, in PBEsol); by 0.03 eV on average and 0.13 at most with a cutoff of 600 eV and exact projectors (9 holes, in r²SCAN). Between our thin slabs of one compound, the distance of the substrate's own lines from each other varies by up to about 0.4 eV (0.7 in SrTiO₃). No shift of a surface species from a free molecule was checked against measurements, and such a one also has the error of the face's vacuum level. The lines are for this coverage, and include the field of the species in the other cells. In three PBEsol tests outside metals, a quarter of the coverage moved a line by 0.14 to 0.37 eV, or 14 to 27% of the species' change to the vacuum level. A line also depends on its structure: bonds 0.02 Å shorter moved one molecule's Hf 4f by 0.22 eV.", "substrate": {"about": "Its own lines are of a hole on one atom near the clean slab's middle, which is only 4 Å under its outermost atoms, moved by their initial-state shifts to the mean of that element's atoms there.", "binding_energy_eV": {"Al 2p3/2": {"r²SCAN": 77.52, "HSE06": 77.42, "PBEsol": 77.28}, "O 1s": {"r²SCAN": 534.24, "HSE06": 534.16, "PBEsol": 534.34}}, "standard_deviation_of_those_atoms'_levels_in_r²SCAN_eV": {"Al": 0.13, "O": 0.04}, "electronic_permittivity_in_the_slab's_middle_in_r²SCAN": 3.1, "change_of_the_vacuum_level_from_the_clean_face's_in_r²SCAN_eV": 0.38}, "lines": [{"line": "Al 2p3/2", "atom": "Al1", "which_is": "Al in C2H6AlO, bonded to O and C, and to 2 O of the surface", "atoms_like_it_with_itself": 1, "bond_lengths_ang": {"O": [1.76], "C": [1.98], "surface O": [1.76, 1.87]}, "height_over_the_clean_face's_outermost_heavy_atom_ang": 1.4, "binding_energy_eV": {"r²SCAN": 77.53, "HSE06": 77.46, "PBEsol": 77.39}, "shifts": [{"from": "the substrate's own line", "eV": {"r²SCAN": 0.01, "HSE06": 0.05, "PBEsol": 0.11}, "initial-state_part_in_r²SCAN_eV": -0.35, "final-state_part_in_r²SCAN_eV": 0.36}, {"from": "free AlEt3's Al bonded to 3 C", "eV": {"r²SCAN": -1.38, "HSE06": -1.42, "PBEsol": -1.49}, "initial-state_part_in_r²SCAN_eV": -0.76, "final-state_part_in_r²SCAN_eV": -0.62}], "in_r²SCAN": {"bader_charge_without_and_with_the_hole_e": [2.42, 2.73], "species'_gain_of_bader_electrons_with_the_hole": 0.27, "correction_for_the_hole's_images_already_included_eV": 2.42}}, {"line": "O 1s", "atom": "O2", "which_is": "O in C2H6AlO, bonded to H and Al", "atoms_like_it_with_itself": 1, "bond_lengths_ang": {"H": [0.96], "Al": [1.76]}, "hydrogen_bonds": ["accepted from O, 1.63 Å from the H"], "height_over_the_clean_face's_outermost_heavy_atom_ang": 2.3, "binding_energy_eV": {"r²SCAN": 535.89, "HSE06": 535.81, "PBEsol": 535.92}, "shifts": [{"from": "the substrate's own line", "eV": {"r²SCAN": 1.65, "HSE06": 1.65, "PBEsol": 1.58}, "initial-state_part_in_r²SCAN_eV": 0.54, "final-state_part_in_r²SCAN_eV": 1.11}, {"from": "free H2O's O bonded to 2 H", "eV": {"r²SCAN": -4.01, "HSE06": -4.09, "PBEsol": -3.98}, "initial-state_part_in_r²SCAN_eV": -1.78, "final-state_part_in_r²SCAN_eV": -2.23}], "in_r²SCAN": {"bader_charge_without_and_with_the_hole_e": [-1.45, -0.83], "species'_gain_of_bader_electrons_with_the_hole": 0.12, "correction_for_the_hole's_images_already_included_eV": 2.51}}, {"line": "C 1s", "atom": "C3", "which_is": "C in C2H6AlO, bonded to 2 H, C and Al", "atoms_like_it_with_itself": 1, "bond_lengths_ang": {"H": [1.1, 1.1], "C": [1.54], "Al": [1.98]}, "height_over_the_clean_face's_outermost_heavy_atom_ang": 2.7, "binding_energy_eV": {"r²SCAN": 287.86, "HSE06": 287.91, "PBEsol": 287.99}, "shifts": [{"from": "free AlEt3's C bonded to 2 H, C and Al", "eV": {"r²SCAN": -1.5, "HSE06": -1.49, "PBEsol": -1.49}, "initial-state_part_in_r²SCAN_eV": -0.81, "final-state_part_in_r²SCAN_eV": -0.69}], "in_r²SCAN": {"bader_charge_without_and_with_the_hole_e": [-0.61, -1.29], "species'_gain_of_bader_electrons_with_the_hole": 0.1, "correction_for_the_hole's_images_already_included_eV": 2.58}}, {"line": "C 1s", "atom": "C4", "which_is": "C in C2H6AlO, bonded to 3 H and C", "atoms_like_it_with_itself": 1, "bond_lengths_ang": {"H": [1.09, 1.09, 1.09], "C": [1.54]}, "height_over_the_clean_face's_outermost_heavy_atom_ang": 3.2, "binding_energy_eV": {"r²SCAN": 288.93, "HSE06": 288.94, "PBEsol": 288.94}, "shifts": [{"from": "free AlEt3's C bonded to 3 H and C", "eV": {"r²SCAN": -1.42, "HSE06": -1.41, "PBEsol": -1.43}, "initial-state_part_in_r²SCAN_eV": -0.64, "final-state_part_in_r²SCAN_eV": -0.78}], "in_r²SCAN": {"bader_charge_without_and_with_the_hole_e": [0.04, -1.08], "species'_gain_of_bader_electrons_with_the_hole": 0.08, "correction_for_the_hole's_images_already_included_eV": 2.63}}, {"line": "O 1s", "atom": "O5", "which_is": "surface O bonded to H and Al, and to Al of the species", "atoms_like_it_with_itself": 1, "bond_lengths_ang": {"H": [0.99], "Al": [1.88], "species Al": [1.87]}, "hydrogen_bonds": ["donated to O, 1.79 Å from the H"], "height_over_the_clean_face's_outermost_heavy_atom_ang": 0.2, "binding_energy_eV": {"r²SCAN": 536.23, "HSE06": 536.15, "PBEsol": 536.17}, "shifts": [{"from": "the substrate's own line", "eV": {"r²SCAN": 1.99, "HSE06": 1.99, "PBEsol": 1.83}, "initial-state_part_in_r²SCAN_eV": 1.44, "final-state_part_in_r²SCAN_eV": 0.55}], "in_r²SCAN": {"bader_charge_without_and_with_the_hole_e": [-1.56, -0.95], "correction_for_the_hole's_images_already_included_eV": 2.24}}, {"line": "O 1s", "atom": "O6", "which_is": "surface O bonded to 2 Al, and to Al of the species", "atoms_like_it_with_itself": 1, "bond_lengths_ang": {"Al": [1.8, 1.9], "species Al": [1.76]}, "hydrogen_bonds": ["accepted from O, 2.26 Å from the H"], "height_over_the_clean_face's_outermost_heavy_atom_ang": 0.1, "binding_energy_eV": {"r²SCAN": 534.15, "HSE06": 534.07, "PBEsol": 534.24}, "shifts": [{"from": "the substrate's own line", "eV": {"r²SCAN": -0.09, "HSE06": -0.09, "PBEsol": -0.1}, "initial-state_part_in_r²SCAN_eV": -0.44, "final-state_part_in_r²SCAN_eV": 0.35}], "in_r²SCAN": {"bader_charge_without_and_with_the_hole_e": [-1.65, -0.93], "correction_for_the_hole's_images_already_included_eV": 2.23}}], "agreement_of_the_functionals": {"shifts_whose_sign_they_agree_on": 6, "shifts_whose_sign_they_disagree_on": 0, "other_shifts_within_0.1_eV_of_zero_in_one_or_more": 2, "their_mean_span": "0.07 eV, or 5% of the shifts' mean size"}, "clean_face's_top_atoms'_binding_energies_in_r²SCAN_eV": ["O bonded to H and 2 Al, 0.0 Å deep: 535.89", "Al bonded to 6 O, 0.9 Å deep: 77.47", "Al bonded to 6 O, 1.2 Å deep: 77.80", "O bonded to 4 Al, 2.2 Å deep: 534.48"], "structure": {"about": "In Å, with z along the outward normal. The atoms with lines are numbered, and the rest of the species and the slab's nearest atoms follow.", "cell_ang": [[12.576, 0.0, 0.0], [-6.288, 10.891, 0.0], [0.0, 0.0, 21.0]], "atoms": ["Al1 0.00 0.00 0.00", "O2 -1.23 -0.90 0.87", "C3 1.22 0.82 1.33", "C4 0.85 2.25 1.76", "O5 0.88 -1.12 -1.21", "O6 -0.79 0.81 -1.35", "H 0.88 2.95 0.92", "H -0.17 2.29 2.15", "H 1.51 2.64 2.54", "H 1.18 0.17 2.22", "H 2.28 0.78 1.03", "H -1.05 -1.29 1.73", "H 1.75 -0.67 -1.34", "H -1.78 -1.46 -0.56", "Al 0.18 2.01 -2.28", "Al 1.10 -2.64 -2.30", "Al -0.75 -0.53 -2.70", "H 1.97 1.78 -0.59", "H -3.04 1.05 -1.36", "O 0.49 0.57 -3.57", "O -1.84 -1.56 -1.54", "H 0.56 4.15 -1.39", "O -0.21 3.55 -1.41", "O 2.65 -3.12 -1.48", "O 1.77 1.59 -1.50", "O 3.55 -0.64 -1.43", "H 3.01 3.75 -0.59", "O 2.22 -1.67 -3.54", "H 2.86 -2.95 -0.57", "O -0.26 -2.14 -3.53", "O -0.03 -3.75 -1.41", "O -1.18 2.49 -3.56", "O -2.29 -0.11 -3.59", "H 3.93 -0.92 -0.59", "O -2.75 3.10 -1.47", "O -3.80 0.44 -1.42"]}, "run_times": ["the ground state of a slab in VASP, in PBEsol and then r²SCAN and then HSE06, with its answer to a field (163 atoms): 1,733 s on 16 vCPUs (AMD EPYC).", "a core hole of a slab in VASP, in PBEsol and then r²SCAN and then HSE06, 6 runs (163 atoms): 743 to 1,378 s each on 16 vCPUs (AMD EPYC)."]}